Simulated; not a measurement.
{"title": "Cl* + H* → HCl(g), at the two atoms of one dimer (Si–Cl and Si–H) on otherwise H-covered Si(001)-2×1, with one Ga atom just under the site", "sort": "recombinative desorption", "process": "epitaxy on Si from the vapour, or its doping, pretreatment or contamination", "equation": "Cl* + H* → HCl(g)", "surface": "H-covered Si(001)-2×1, with one Ga atom just under the site: rows of dimers, eight to a cell. Each dangling bond bears H, except at the reacting site. The site is the two atoms of one dimer (Si and Si), of which the first bears Cl and the second H. In the equation, * marks a group on the surface.", "series": [{"series": "recombinative desorption, as a guest atom changes (reaction: Cl* + H* → HCl(g); crystal: Si; face: (001)-2×1; cover of the other sites: H; at the two atoms of one dimer (Si–Cl and Si–H))", "what_changes": "a guest atom", "here": "with one Ga atom just under the site"}, {"series": "recombinative desorption, as the reaction changes (crystal: Si; face: (001)-2×1; cover of the other sites: H; site: the two atoms of one dimer; a guest atom: with one Ga atom just under the site)", "what_changes": "the reaction", "here": "Cl* + H* → HCl(g), at the two atoms of one dimer (Si–Cl and Si–H)"}, {"series": "recombinative desorption, as the cover of the other sites changes (reaction: Cl* + H* → HCl(g); crystal: Si; face: (001)-2×1; a guest atom: with one Ga atom just under the site; at the two atoms of one dimer (Si–Cl and Si–H))", "what_changes": "the cover of the other sites", "here": "H"}, {"series": "recombinative desorption, as the site changes (reaction: Cl* + H* → HCl(g); crystal: Si; face: (001)-2×1; cover of the other sites: H; a guest atom: with one Ga atom just under the site)", "what_changes": "the site", "here": "at the two atoms of one dimer (Si–Cl and Si–H)"}], "method": {"slab": "The slab has 7 atomic layers, and was built at the bulk's r²SCAN+rVV10 lattice constants. Its lowest two layers are held, as is the underside's ending of H. The top's reconstruction and cover were chosen, and weren't tested against others. For this record DFT relaxed all but the 64 held atoms of the slab's 160 (GaSi₁₁₁H₄₇Cl), in a periodic cell of 15.37 by 15.37 Å at 90° (2.36 nm²) that is 25 Å high.", "dft": "Plane-wave PAW DFT in our DFT code, with a cutoff of 510 eV (around which the plane waves fade out), the single k-point (0.25, 0.25), Gaussian smearing of 0.02 eV and a dipole correction. Each gas is one molecule in a box, at the same cutoff. Structures were converged on r²SCAN+rVV10's own forces, to 0.03 eV/Å unless a doubt says otherwise, by our optimiser, in which a learned potential only chooses the next point. Each energy is then a single point with a search for lower electronic states, magnetic ones included. The values in HSE06-D3(BJ), rev-vdW-DF2 and RPBE are such single points on r²SCAN+rVV10's structures, and not those methods' own minima or saddles. RPBE has no dispersion term, so can put a state that dispersion binds, as it does a large adsorbed molecule, far too high.", "search": "Paths were searched with the potential PET-MAD (PET-MAD-S 1.6, learned from r²SCAN without spin), with D3(BJ) added. From 3 choices of reacting atoms it relaxed 95 poses with the bonds half made, tried to climb from 3 of them to saddles, and drove the bonds from 10 other starts, and found 7 paths, repeats included. One of the lowest paths was then tried in DFT. Each saddle has a negative curvature in DFT, and was followed down on both sides. A lower path, or another reaction altogether, may exist.", "zero_point_terms": "They are harmonic, from the vibrations of 8 atoms at and around the reacting bonds, with all the others held. Each is for r²SCAN+rVV10's own states, and needn't suit a method whose value is between others.", "warnings": "The optimiser's points go through the program's interface for dynamics, which can warn of a trajectory's energy whenever the search jumps to an unrelated structure. A real change of electronic state at a given structure shows against its single point, and is then listed as a doubt."}, "known_errors": ["This sort of step missed our check against measurements. Against 6 measured barriers to the desorption of H₂ from Si, Ge and diamond, and of HCl and HBr from Ge, with zero-point terms added and the lowest of our mechanisms for each, r²SCAN+rVV10 was off by 0.33 eV on average (15% of their mean size), and too high in 4. On the same structures the error was 0.34 eV (15%) in HSE06-D3(BJ), 0.43 eV (19%) in rev-vdW-DF2, 0.49 eV (21%) in RPBE. Of 8 differences over 0.3 eV between those cases, r²SCAN+rVV10 had the right sign in 8, and was off by 0.63 eV (39%) on average. Most of the references rest on desorption peaks with an assumed prefactor, and are uncertain by about 15%. The largest misses, on diamond, are each for one mechanism. ", "In 94 random steps of this kind, a second search with two to four times the tries found a path more than 0.1 eV lower, or one with no barrier, in 6, where barriers averaged 1.0 eV. Six slower ones hadn't ended, and neither search can find a mechanism that wasn't among its routes.", "On our structures, mostly of non-metals, VASP's single points repeated 133 of r²SCAN+rVV10's barriers to 0.008 eV on average (1% of their mean size), and 159 reaction energies to 0.012 eV (1%). A finer k-mesh moved such values by under 0.01 eV on average (under 1%), and by 0.17 eV at most.", "Energies are electronic ones, extrapolated to no smearing, with no zero-point, thermal or entropy terms and no spin–orbit coupling. They hold for this slab and coverage, and the slab's size wasn't varied for this case."], "reacting_bonds": {"site_and_mechanism": "the two groups join and leave", "bonds_to_form": ["Cl160–H159"], "bonds_to_break": ["Si12–H159"], "pairs_that_the_search_drew_together": ["Si11–H159"], "bonds_free_to_break_or_stay": ["Si11–Cl160"]}, "outcome": "One saddle was found on the path. The path's largest rise is from the surface before the step to the products apart.", "values": [{"quantity": "barrier", "definition": "The energy of the saddle less that of the surface before the step.", "eV": {"r²SCAN+rVV10": 2.23, "HSE06-D3(BJ)": 2.09, "rev-vdW-DF2": 2.15, "RPBE": 2.19}, "agreement": "The slab's 3 methods with dispersion span 0.14 eV, or 6% of r²SCAN+rVV10's value.", "zero_point_term_to_add_eV": {"r²SCAN+rVV10": -0.11}}, {"quantity": "reverse barrier", "definition": "The energy of the saddle less that of the path's end.", "eV": {"r²SCAN+rVV10": 0.09, "HSE06-D3(BJ)": 0.19, "rev-vdW-DF2": 0.08, "RPBE": 0.17}, "agreement": "The slab's 3 methods with dispersion span 0.11 eV.", "zero_point_term_to_add_eV": {"r²SCAN+rVV10": -0.07}}, {"quantity": "largest rise", "definition": "Each method's own largest rise from one state to a later one, between the reactants and the products, among the states that it calculated. In r²SCAN+rVV10 it's from the surface before the step to the products apart.", "eV": {"r²SCAN+rVV10": 2.33, "HSE06-D3(BJ)": 2.14, "rev-vdW-DF2": 2.26, "RPBE": 2.19}, "agreement": "The slab's 3 methods with dispersion span 0.19 eV, or 8% of r²SCAN+rVV10's value.", "zero_point_term_to_add_eV": {"r²SCAN+rVV10": -0.06}}, {"quantity": "reaction energy", "definition": "The energy of the products apart less that of the surface before the step. It's negative where the step releases energy. The surface after is the lowest of 3 relaxed forms.", "eV": {"r²SCAN+rVV10": 2.33, "HSE06-D3(BJ)": 2.14, "rev-vdW-DF2": 2.26, "RPBE": 1.97}, "agreement": "The slab's 3 methods with dispersion agree on the sign, and span 0.19 eV, or 8% of r²SCAN+rVV10's value. RPBE, without dispersion, has the same sign as r²SCAN+rVV10.", "zero_point_term_to_add_eV": {"r²SCAN+rVV10": -0.06}}, {"quantity": "reaction energy before anything leaves", "definition": "The energy of the path's end less that of the surface before the step.", "eV": {"r²SCAN+rVV10": 2.14, "HSE06-D3(BJ)": 1.9, "rev-vdW-DF2": 2.07, "RPBE": 2.02}, "agreement": "The slab's 3 methods with dispersion agree on the sign, and span 0.24 eV, or 11% of r²SCAN+rVV10's value. RPBE, without dispersion, has the same sign as r²SCAN+rVV10.", "zero_point_term_to_add_eV": {"r²SCAN+rVV10": -0.03}}, {"quantity": "desorption energy of what leaves", "definition": "The energy of the products apart less that of the path's end. It includes the surface's relaxation afterwards, and no barrier to it was searched for.", "eV": {"r²SCAN+rVV10": 0.19, "HSE06-D3(BJ)": 0.24, "rev-vdW-DF2": 0.19, "RPBE": -0.06}, "agreement": "The slab's 3 methods with dispersion agree on the sign, and span 0.05 eV, or 26% of r²SCAN+rVV10's value. RPBE, without dispersion, has the opposite sign to r²SCAN+rVV10.", "zero_point_term_to_add_eV": {"r²SCAN+rVV10": -0.02}}], "rate_constants": {"about": "log₁₀ of rates in s⁻¹ over one saddle at one site, by harmonic transition-state theory. Each takes its method's energies, and r²SCAN+rVV10's quantum vibrations of the atoms that the zero-point terms cover, with those under 50 cm⁻¹ raised to that. The spread is that of the methods with dispersion. It isn't the whole error, since tunnelling, other paths, anharmonic motion and the other atoms' entropy are left out. None is given where a barrier is too low for the theory, or from a molecule that the method binds by under 3kT. They haven't been checked against measurements, and aren't rates of growth or etching.", "tables": [{"of": "From the surface before the step over the saddle.", "rates": [{"celsius": 400, "log10_per_second": {"r²SCAN+rVV10": -2.9, "HSE06-D3(BJ)": -1.8, "rev-vdW-DF2": -2.3, "RPBE": -2.6}, "spread_in_decades": 1.1}, {"celsius": 600, "log10_per_second": {"r²SCAN+rVV10": 0.8, "HSE06-D3(BJ)": 1.7, "rev-vdW-DF2": 1.3, "RPBE": 1.1}, "spread_in_decades": 0.9}, {"celsius": 800, "log10_per_second": {"r²SCAN+rVV10": 3.2, "HSE06-D3(BJ)": 3.8, "rev-vdW-DF2": 3.6, "RPBE": 3.4}, "spread_in_decades": 0.6}, {"celsius": 1000, "log10_per_second": {"r²SCAN+rVV10": 4.8, "HSE06-D3(BJ)": 5.4, "rev-vdW-DF2": 5.1, "RPBE": 4.9}, "spread_in_decades": 0.6}]}, {"of": "Backwards from the path's end over the saddle. The molecule can desorb instead, so this doesn't rank gases by how readily they react.", "rates": [{"celsius": 400, "log10_per_second": {"r²SCAN+rVV10": null, "HSE06-D3(BJ)": 10.7, "rev-vdW-DF2": null, "RPBE": null}}]}]}, "notes": ["HSE06-D3(BJ)'s values are less sure, since the program warned of the path's end (dispersion reference change)."], "states": {"about": "All of these are r²SCAN+rVV10's, unless a key names another method. An atom's number is its place in the cell, and a bonded neighbour is any atom within about 1.3 times the sum of the covalent radii, which at a saddle can be a mere contact. Energies count from the surface before the step, with any arriving gas far away. An imaginary wavenumber is from DFT's curvature along a direction that the optimiser's model gave, so its size is a lower limit. Stiff vibrations are the harmonic ones above 1300 cm⁻¹, of the atoms around the reacting bonds alone. Bader's charges are left out where their basins were doubtful, and on a slab with covalent bonds between like atoms, where their signs can mislead. Löwdin's are on another scale, and are too positive by the electrons that their orbitals miss, as their mean shows. Atoms' moments are Hirshfeld's. A slab's gap and edges are those of the whole thin slab at its k-points, surface states and underside included, so they aren't the material's own. Those points omit Γ, so they can overstate even the slab's gap, and serve only to compare states. Where a molecule has no bound empty level, its LUMO is a state of its box. The dipole is the whole cell's, and is positive where its positive end is on top.", "in_order": [{"state": "the surface before the step", "is": "a minimum", "energy_eV": 0.0, "lengths_Å": {"Cl160–H159": 3.7, "Si12–H159": 1.49, "Si11–H159": 3.24, "Si11–Cl160": 2.08}, "stiff_vibrations_per_cm": [2165], "bonded_neighbours_Å": {"Si11": "Cl160 2.08, Si27 2.38, Si12 2.39, Ga23 2.49", "Si12": "H159 1.49, Si24 2.35, Si28 2.36, Si11 2.39", "H159": "Si12 1.49", "Cl160": "Si11 2.08"}, "loewdin_charges_e": {"Si11": 0.41, "Si12": 0.14, "H159": -0.04, "Cl160": -0.23, "mean of all atoms": 0.04}, "moments_muB": {"cell": 1.0, "Si11": 0.17, "Ga23": 0.13}, "gap_eV": {"r²SCAN+rVV10": 0.27, "HSE06-D3(BJ)": 0.53}, "band_edges_from_the_vacuum_eV": {"r²SCAN+rVV10": {"highest_filled": -5.4, "lowest_empty": -5.13}, "HSE06-D3(BJ)": {"highest_filled": -5.62, "lowest_empty": -5.09}}, "dipole_e_Å": 0.07}, {"state": "the path's start", "is": "a minimum", "energy_eV": 0.0, "lengths_Å": {"Cl160–H159": 3.7, "Si12–H159": 1.49, "Si11–H159": 3.24, "Si11–Cl160": 2.08}}, {"state": "the saddle", "is": "a saddle", "energy_eV": 2.23, "lengths_Å": {"Cl160–H159": 1.45, "Si12–H159": 2.03, "Si11–H159": 2.32, "Si11–Cl160": 2.47}, "angles_deg": {"Si12–H159–Cl160": 145, "Si11–Cl160–H159": 67}, "imaginary_wavenumber_per_cm": 463, "bonded_neighbours_Å": {"Si11": "Si27 2.33, Si12 2.39, Ga23 2.36, Cl160 2.47", "Si12": "Si28 2.33, Si24 2.33, Si11 2.39", "H159": "Cl160 1.45", "Cl160": "H159 1.45, Si11 2.47"}, "loewdin_charges_e": {"Si11": 0.3, "Si12": 0.01, "H159": 0.18, "Cl160": -0.1, "mean of all atoms": 0.04}, "moments_muB": {"cell": 1.0, "Si12": 0.38}, "gap_eV": {"r²SCAN+rVV10": 0.63, "HSE06-D3(BJ)": 0.99}, "dipole_e_Å": 0.29}, {"state": "the path's end", "is": "a minimum", "energy_eV": 2.14, "lengths_Å": {"Cl160–H159": 1.29, "Si12–H159": 2.87, "Si11–H159": 3.02, "Si11–Cl160": 3.19}, "stiff_vibrations_per_cm": [2798], "bonded_neighbours_Å": {"Si11": "Ga23 2.32, Si27 2.33, Si12 2.35", "Si12": "Si24 2.33, Si28 2.34, Si11 2.35", "H159": "Cl160 1.29", "Cl160": "H159 1.29"}, "loewdin_charges_e": {"Si11": 0.21, "Si12": -0.01, "H159": 0.26, "Cl160": -0.14, "mean of all atoms": 0.04}, "moments_muB": {"cell": 1.0, "Si12": 0.51}, "gap_eV": {"r²SCAN+rVV10": 0.89, "HSE06-D3(BJ)": 1.21}, "dipole_e_Å": 0.26}, {"state": "the surface after the step", "is": "a minimum", "bonded_neighbours_Å": {"Si11": "Ga23 2.32, Si27 2.33, Si12 2.33", "Si12": "Si11 2.33, Si24 2.33, Si28 2.34"}, "loewdin_charges_e": {"Si11": 0.19, "Si12": 0.04, "mean of all atoms": 0.04}, "moments_muB": {"cell": 1.0, "Si12": 0.53}, "gap_eV": {"r²SCAN+rVV10": 0.86, "HSE06-D3(BJ)": 1.17}, "band_edges_from_the_vacuum_eV": {"r²SCAN+rVV10": {"highest_filled": -5.12, "lowest_empty": -4.26}, "HSE06-D3(BJ)": {"highest_filled": -5.29, "lowest_empty": -4.12}}, "dipole_e_Å": 0.23}, {"state": "the leaving gas", "is": "a molecule of HCl", "lengths_Å": {"Cl160–H159": 1.28}, "stiff_vibrations_per_cm": [2970], "bonded_neighbours_Å": {"H159": "Cl160 1.28", "Cl160": "H159 1.28"}, "loewdin_charges_e": {"H159": 0.28, "Cl160": -0.19, "mean of all atoms": 0.05}, "homo_lumo_gap_eV": {"r²SCAN+rVV10": 7.77, "HSE06-D3(BJ)": 8.29}}]}, "structures": {"about": "Positions in Å of the reacting groups and the atoms that hold them, with the vacuum along +z. The slab is periodic in its plane, so two bonded atoms may be printed a cell apart. The minima and saddles are r²SCAN+rVV10's.", "the path's start": "Si11 8.52 7.71 15.02; Si12 10.91 7.69 15.00; Ga23 7.74 5.68 13.81; Si24 11.44 5.75 13.77; Si27 7.80 9.59 13.74; Si28 11.45 9.61 13.76; H159 11.45 7.71 16.40; Cl160 7.79 7.80 16.97", "the saddle": "Si11 8.43 7.67 14.75; Si12 10.82 7.68 14.82; Ga23 7.66 5.62 13.90; Si24 11.46 5.70 13.77; Si27 7.78 9.67 13.74; Si28 11.46 9.64 13.74; H159 9.83 7.91 16.58; Cl160 8.53 8.07 17.19", "the path's end": "Si11 8.53 7.59 14.61; Si12 10.86 7.68 14.87; Ga23 7.60 5.56 13.94; Si24 11.48 5.71 13.79; Si27 7.81 9.62 13.71; Si28 11.47 9.63 13.73; H159 9.56 8.17 17.38; Cl160 8.32 8.38 17.68"}, "run_times": ["relaxations with the learned potential PET-MAD and D3(BJ) (160 atoms): 43 s on 8 vCPUs (AMD EPYC).", "search for the step's paths with the learned potential PET-MAD and D3(BJ) (160 atoms): 3,173 s on 16 vCPUs (AMD EPYC).", "r²SCAN+rVV10 relaxation in our DFT code, with the learned potential PET-MAD choosing the steps, 4 runs (158 to 160 atoms): 347 to 488 s each on 16 vCPUs (AMD EPYC).", "r²SCAN+rVV10 single point in our DFT code, with a search for lower electronic states, 7 runs (158 to 160 atoms): 244 to 467 s each on 16 vCPUs (AMD EPYC, Intel Xeon).", "r²SCAN+rVV10 search for saddles and their ends in our DFT code, with the learned potential PET-MAD choosing the steps (160 atoms): 2,060 s on 16 vCPUs (AMD EPYC).", "r²SCAN+rVV10 relaxation of a molecule in our DFT code, with the learned potential PET-MAD choosing the steps (2 atoms): 39 s on 8 vCPUs (Intel Xeon).", "r²SCAN+rVV10 single point of a molecule in our DFT code, with a search for lower electronic states (2 atoms): 28 s on 8 vCPUs (AMD EPYC).", "rev-vdW-DF2 single point of a molecule in our DFT code, with a search for lower electronic states (2 atoms): 16 s on 8 vCPUs (AMD EPYC).", "RPBE single point of a molecule in our DFT code, with a search for lower electronic states (2 atoms): 9 s on 8 vCPUs (AMD EPYC).", "HSE06-D3(BJ) single point of a molecule in our DFT code, with a search for lower electronic states (2 atoms): 18 s on 8 vCPUs (AMD EPYC).", "rev-vdW-DF2 single point in our DFT code, with a search for lower electronic states (160 atoms): 187 s on 16 vCPUs (Intel Xeon).", "RPBE single point in our DFT code, with a search for lower electronic states (160 atoms): 148 s on 16 vCPUs (AMD EPYC).", "HSE06-D3(BJ) single point in our DFT code, with a search for lower electronic states (160 atoms): 25 s on one H200.", "rev-vdW-DF2 single points on 3 structures in our DFT code, with a search for lower electronic states (160 atoms): 406 s on 16 vCPUs (AMD EPYC).", "RPBE single points on 3 structures in our DFT code, with a search for lower electronic states (160 atoms): 343 s on 16 vCPUs (AMD EPYC).", "HSE06-D3(BJ) single points on 3 structures in our DFT code, with a search for lower electronic states (160 atoms): 54 s on one H200.", "r²SCAN+rVV10 force constants by finite differences in our DFT code, 4 runs (158 to 160 atoms): 1,228 to 1,666 s each on 16 vCPUs (AMD EPYC).", "r²SCAN+rVV10 force constants by finite differences in our DFT code (2 atoms): 33 s on 8 vCPUs (AMD EPYC)."]}